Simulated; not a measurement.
{"material": "amorphous Hf₀.₇Si₀.₃O₂ on 4H-SiC", "family": "amorphous insulators on GaN and silicon carbide", "design": {"channel": "4H-SiC", "host": "Hf", "guest": "Si", "share": 0.3, "nitrogen": 0}, "what": "one cell of amorphous Hf₀.₇Si₀.₃O₂", "formula": "Hf24O68Si10", "method": "Quenched from the melt with the learned potential PET-MAD, which also gave the vibrations, and relaxed with its cell in r²SCAN (our DFT code). The gap with vibrations is from one snapshot, so its difference from the gap at rest is noisy. A gap is at Γ. It passes over one filled level for every 20 anions, and up to as many empty ones that are spread over fewer than ten atoms. The optical permittivity is from r²SCAN in VASP.", "check_against_measurements": {"summary": "Barriers for holes were compared with 18 photoemission values from three groups, mostly of simple oxides on GaN. A change of insulator within one group's values was 0.63 eV off, against 1.03 eV for predicting no change, but among the metal oxides alone it was hardly better than predicting no change. Barriers for electrons failed the same check (1.6 eV off, no better than no change), and oxynitrides, the interface's own dipole and the other properties are unchecked.", "properties": {"barrier for holes": {"bar": "missed, with an error in a change of 0.63 eV, where 0.5 was allowed and predicting no change gives 1.03", "least_change_taken_as_resolved": "0.65 eV"}}, "failed": {"barrier for electrons": "an error in a change of 1.63 eV, against a bar of 0.50 and 1.60 for predicting no change"}}, "known_limit": "Against 12 measured cases on GaN and SiC, ten of this method's conduction edges were within about 0.8 eV, as often high as low. MgO's was about 3 eV too low, and that of an oxide of Al and Ti 1.5 eV too high. So a change in the barrier for electrons between insulators was no better than predicting none.", "caveats": ["By our own rule, a cell is partly crystallised if its cations' strongest Bragg peak is over half a perfect crystal's. Glassy ones have 0.15 to 0.4 of it, and some lie between.", "The hybrid's gaps of these glasses can miss those of real films by about 2 eV either way. Silica's is 9.9 eV against a measured 8.9 (Afanas'ev and Stesmans, 2000), and MgO's barriers on GaN are 2.3 eV for holes and 0.1 for electrons, against a measured 1.2 and 2.8 (Supardan and colleagues, 2019)."], "quench_ps": 13.8, "partly_crystallised": false, "density_g_cm3": 6.984, "optical_permittivity_zz": 3.535, "gap_ev": {"r2scan": 4.729, "hse06": 5.846, "dielectric_dependent_pbe0": 6.926, "dielectric_dependent_pbe0_with_vibrations": 6.783}, "cations": {"Hf": {"anions_around": 6.167, "median_bond_angstrom": 2.094}, "Si": {"anions_around": 4.1, "median_bond_angstrom": 1.635}}, "largest_force_left_ev_angstrom": 0.032, "structure_from_learned_potential": {"lattice_angstrom": [[11.068, 0.0, 0.0], [0.0, 11.068, 0.0], [0.0, 0.0, 11.068]], "sites_fractional": [["O", 0.3453, 0.2072, 0.6653], ["Hf", 0.6396, 0.1635, 0.3484], ["Hf", 0.3357, 0.7493, 0.9618], ["Hf", 0.5701, 0.3522, 0.0897], ["O", 0.3103, 0.9403, 0.2569], ["O", 0.0672, 0.0964, 0.7609], ["O", 0.1404, 0.2956, 0.5963], ["Hf", 0.3322, 0.0516, 0.1141], ["Hf", 0.6373, 0.5904, 0.9176], ["Si", 0.5929, 0.3873, 0.7591], ["O", 0.8146, 0.87, 0.7904], ["O", 0.6528, 0.5089, 0.0767], ["Hf", 0.3596, 0.0339, 0.4016], ["Si", 0.0171, 0.42, 0.929], ["O", 0.245, 0.9771, 0.5335], ["O", 0.632, 0.253, 0.7278], ["O", 0.6751, 0.1848, 0.0486], ["O", 0.2415, 0.9022, 0.0155], ["Hf", 0.3491, 0.8731, 0.6564], ["O", 0.0555, 0.5501, 0.9975], ["Si", 0.0929, 0.217, 0.1163], ["Hf", 0.3845, 0.7425, 0.3043], ["O", 0.8542, 0.4896, 0.579], ["O", 0.4254, 0.8307, 0.8329], ["O", 0.9119, 0.0479, 0.9147], ["O", 0.4542, 0.3667, 0.4307], ["O", 0.0339, 0.4331, 0.7843], ["O", 0.4114, 0.3961, 0.1527], ["O", 0.6086, 0.5655, 0.5358], ["Hf", 0.6173, 0.8756, 0.8133], ["O", 0.5089, 0.99, 0.0907], ["O", 0.483, 0.597, 0.3148], ["Si", 0.9381, 0.1904, 0.3266], ["O", 0.6894, 0.2419, 0.4986], ["O", 0.4698, 0.4194, 0.6865], ["O", 0.7205, 0.049, 0.6608], ["O", 0.6875, 0.9859, 0.9655], ["Hf", 0.8275, 0.0673, 0.0758], ["O", 0.0342, 0.8353, 0.8751], ["O", 0.2236, 0.7522, 0.66], ["O", 0.9338, 0.2756, 0.4435], ["O", 0.6277, 0.3307, 0.2663], ["Hf", 0.8938, 0.9128, 0.4293], ["O", 0.2773, 0.0129, 0.76], ["O", 0.0206, 0.5399, 0.317], ["O", 0.0151, 0.2684, 0.2275], ["Hf", 0.1006, 0.0014, 0.9227], ["O", 0.7352, 1.0, 0.4012], ["O", 0.4447, 0.1521, 0.2651], ["Hf", 0.3409, 0.313, 0.2911], ["O", 0.9296, 0.7558, 0.3526], ["O", 0.6572, 0.7052, 0.761], ["Si", 0.7209, 0.1921, 0.6313], ["O", 0.544, 0.3925, 0.8988], ["O", 0.2791, 0.1937, 0.4401], ["O", 0.088, 0.5487, 0.5373], ["O", 0.8092, 0.166, 0.25], ["O", 0.2273, 0.4281, 0.3905], ["O", 0.5207, 0.0599, 0.8494], ["Hf", 0.7489, 0.6271, 0.6185], ["O", 0.7853, 0.9211, 0.1634], ["O", 0.0724, 0.3035, 0.9985], ["O", 0.6262, 0.7642, 0.9771], ["O", 0.4176, 0.7548, 0.1235], ["O", 0.8515, 0.6757, 0.9319], ["Hf", 0.8924, 0.0326, 0.7289], ["Hf", 0.6051, 0.4919, 0.3758], ["Hf", 0.6062, 0.8856, 0.4762], ["Si", 0.9132, 0.5788, 0.0269], ["O", 0.459, 0.6057, 0.9211], ["O", 0.2975, 0.3305, 0.8784], ["Hf", 0.3221, 0.3588, 0.5618], ["Si", 0.8984, 0.622, 0.3012], ["O", 0.2369, 0.1175, 0.966], ["Hf", 0.357, 0.4834, 0.8295], ["O", 0.2285, 0.6631, 0.357], ["Hf", 0.6213, 0.8522, 0.1306], ["O", 0.7565, 0.7929, 0.5261], ["O", 0.9458, 0.6809, 0.7164], ["Hf", 0.3625, 0.1662, 0.846], ["O", 0.4563, 0.1861, 0.0152], ["O", 0.5728, 0.825, 0.3019], ["Hf", 0.968, 0.3612, 0.5976], ["O", 0.2355, 0.622, 0.8678], ["O", 0.9659, 0.9565, 0.5871], ["O", 0.035, 0.0824, 0.0884], ["O", 0.7719, 0.5648, 0.3461], ["O", 0.528, 0.0572, 0.4591], ["O", 0.874, 0.442, 0.9771], ["Si", 0.9131, 0.7673, 0.8298], ["O", 0.2288, 0.2028, 0.1753], ["O", 0.8822, 0.6337, 0.1544], ["O", 0.6969, 0.4884, 0.7639], ["Hf", 0.1863, 0.1196, 0.6237], ["Si", 0.1425, 0.5516, 0.3987], ["Hf", 0.1258, 0.6143, 0.7051], ["O", 0.2668, 0.4968, 0.6699], ["O", 0.8619, 0.2224, 0.6742], ["O", 0.985, 0.0546, 0.3559], ["O", 0.4126, 0.8434, 0.4649], ["O", 0.5373, 0.8872, 0.6481], ["Si", 0.5736, 0.0877, 0.9869]]}, "structure_after_r2scan": {"lattice_angstrom": [[10.973, -0.239, -0.06], [-0.239, 10.902, 0.036], [-0.06, 0.036, 11.24]], "sites_fractional": [["O", 0.3321, 0.1969, 0.6643], ["Hf", 0.6451, 0.166, 0.3481], ["Hf", 0.3352, 0.7452, 0.9608], ["Hf", 0.5775, 0.3558, 0.0924], ["O", 0.3164, 0.9366, 0.2571], ["O", 0.0673, 0.1067, 0.7789], ["O", 0.13, 0.2803, 0.5883], ["Hf", 0.3414, 0.0533, 0.1153], ["Hf", 0.6388, 0.5978, 0.9153], ["Si", 0.5963, 0.3867, 0.7619], ["O", 0.8222, 0.8641, 0.7854], ["O", 0.6624, 0.518, 0.0735], ["Hf", 0.3597, 0.0327, 0.4028], ["Si", 0.0201, 0.4203, 0.9328], ["O", 0.248, 0.9765, 0.5373], ["O", 0.6382, 0.2522, 0.7348], ["O", 0.6779, 0.1929, 0.0485], ["O", 0.249, 0.8981, 0.0196], ["Hf", 0.345, 0.873, 0.6582], ["O", 0.0561, 0.5553, 0.9991], ["Si", 0.0983, 0.2166, 0.1177], ["Hf", 0.3794, 0.7432, 0.3079], ["O", 0.8383, 0.4836, 0.576], ["O", 0.4231, 0.8282, 0.8314], ["O", 0.9188, 0.0325, 0.92], ["O", 0.455, 0.3693, 0.4346], ["O", 0.0349, 0.4339, 0.7899], ["O", 0.4191, 0.396, 0.1529], ["O", 0.6048, 0.5856, 0.5317], ["Hf", 0.6168, 0.8826, 0.8079], ["O", 0.5185, 0.9899, 0.0823], ["O", 0.4734, 0.5942, 0.3142], ["Si", 0.9403, 0.1944, 0.3207], ["O", 0.6861, 0.2384, 0.5046], ["O", 0.4733, 0.4131, 0.6864], ["O", 0.7169, 0.0442, 0.6697], ["O", 0.6946, 0.011, 0.9371], ["Hf", 0.8258, 0.0698, 0.0703], ["O", 0.0424, 0.8234, 0.8762], ["O", 0.2225, 0.7432, 0.6528], ["O", 0.924, 0.2833, 0.4319], ["O", 0.6332, 0.3367, 0.2701], ["Hf", 0.8985, 0.9179, 0.4396], ["O", 0.2582, 0.0001, 0.7663], ["O", 0.0124, 0.5419, 0.3213], ["O", 0.0247, 0.273, 0.2266], ["Hf", 0.1042, 0.9947, 0.9281], ["O", 0.7424, 0.0012, 0.4062], ["O", 0.4511, 0.1527, 0.2644], ["Hf", 0.3436, 0.3168, 0.2923], ["O", 0.9327, 0.7674, 0.3502], ["O", 0.6498, 0.7081, 0.7584], ["Si", 0.7187, 0.1896, 0.6353], ["O", 0.5467, 0.397, 0.8983], ["O", 0.2832, 0.1941, 0.4323], ["O", 0.0811, 0.5326, 0.5376], ["O", 0.8111, 0.1657, 0.2453], ["O", 0.2229, 0.4254, 0.3871], ["O", 0.5085, 0.061, 0.8463], ["Hf", 0.7497, 0.6298, 0.6234], ["O", 0.7683, 0.9248, 0.1516], ["O", 0.0793, 0.306, 0.0022], ["O", 0.6289, 0.7752, 0.9716], ["O", 0.4207, 0.7526, 0.125], ["O", 0.8486, 0.6681, 0.9296], ["Hf", 0.8928, 0.0384, 0.7407], ["Hf", 0.6001, 0.4987, 0.3797], ["Hf", 0.6066, 0.8829, 0.479], ["Si", 0.9117, 0.5751, 0.0289], ["O", 0.4575, 0.6053, 0.9279], ["O", 0.2976, 0.3287, 0.8756], ["Hf", 0.3179, 0.3476, 0.5611], ["Si", 0.8981, 0.631, 0.2979], ["O", 0.2383, 0.1166, 0.9731], ["Hf", 0.362, 0.4812, 0.8236], ["O", 0.2224, 0.6641, 0.3646], ["Hf", 0.6041, 0.8389, 0.1341], ["O", 0.7656, 0.802, 0.5337], ["O", 0.9443, 0.6739, 0.7158], ["Hf", 0.3534, 0.1614, 0.8422], ["O", 0.4591, 0.1881, 0.0115], ["O", 0.5715, 0.8227, 0.3083], ["Hf", 0.9637, 0.3651, 0.582], ["O", 0.2364, 0.6157, 0.8615], ["O", 0.9841, 0.9857, 0.5943], ["O", 0.0337, 0.0811, 0.0928], ["O", 0.7667, 0.5776, 0.3403], ["O", 0.5321, 0.0534, 0.455], ["O", 0.8761, 0.4328, 0.9819], ["Si", 0.9162, 0.7606, 0.8283], ["O", 0.2347, 0.2009, 0.1763], ["O", 0.8898, 0.6388, 0.1521], ["O", 0.701, 0.4942, 0.765], ["Hf", 0.1591, 0.1029, 0.6253], ["Si", 0.1373, 0.5452, 0.4005], ["Hf", 0.1257, 0.6019, 0.7071], ["O", 0.2663, 0.4886, 0.6665], ["O", 0.8636, 0.2223, 0.6719], ["O", 0.989, 0.0616, 0.3596], ["O", 0.4089, 0.8404, 0.4647], ["O", 0.5332, 0.8874, 0.6455], ["Si", 0.576, 0.0943, 0.9781]]}, "run_times": ["r²SCAN and HSE06 on the channel's crystal in our DFT code (8 atoms): 8 s on 16 vCPUs (Intel Xeon).", "melt, quench and vibrations of the glass with PET-MAD, 6 runs (102 atoms): 1,969 to 2,621 s each on 4 vCPUs (AMD EPYC).", "r²SCAN relaxation of the glass in our DFT code, 6 runs (102 atoms): 174 to 953 s each on 16 vCPUs (AMD EPYC, Intel Xeon).", "levels of the glass in our DFT code, once with HSE06 and twice with dielectric-dependent PBE0, 6 runs (102 atoms): 341 to 704 s each on 16 vCPUs (AMD EPYC, Intel Xeon).", "melt and quench of the insulator on the channel with PET-MAD, 10 runs (279 atoms): 894 to 1,581 s each on 16 vCPUs (AMD EPYC, Intel Xeon).", "r²SCAN relaxation of the stack in our DFT code, 10 runs (375 atoms): 176 to 565 s each on 16 vCPUs (AMD EPYC, Intel Xeon)."]}